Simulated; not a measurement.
{"formula": "Li2GeAs2", "space_group": "P2_1/c", "property": "spin–orbit splittings at the band edges", "method": {"name": "r²SCAN with spin–orbit coupling", "program": "dft", "known_error": "In our tests on 11 semiconductors with no atom heavier than tellurium, r²SCAN's split-off energies were typically 5% under the measured ones (in Carrier and Wei, arXiv:cond-mat/0403409), while its gaps are usually too narrow, and its spin splittings have had only one test against measurement (Sakano et al., arXiv:1205.3005)."}, "notes": ["The bands, and so the gap, were made self-consistent with spin–orbit coupling, with no atom moved.", "The crystal has an inversion, which with time reversal keeps every level twofold, so no band's spins are split.", "Coordinates of k are in the reciprocal axes of the conventional cell."], "caution": "The crystal's structure or ground state is in some doubt; see the notes after the results.", "structure": {"cell": {"a": 9.465, "b": 6.74, "c": 6.523, "beta": 92.49}, "sites": [["Li", "4e", 0.0348, 0.218, 0.0024], ["Li", "4e", 0.2239, 0.6492, 0.8848], ["Ge", "4e", 0.3669, 0.084, 0.8347], ["As", "4e", 0.1349, 0.5171, 0.2257], ["As", "4e", 0.3995, 0.0757, 0.2121]], "relaxed_in": "r²SCAN", "starting_structure": "a calculated one from the Alexandria database"}, "values": {"r²SCAN_gap_without_the_coupling_eV": 0.98, "r²SCAN_gap_with_the_coupling_eV": 0.91, "valence_top_at": "Γ", "conduction_bottom_at": "near k = (0.15, 0, −0.44)", "valence_spin_splitting_meV": 0, "valence_spin_splitting_coefficient_α_eV_Å": 0, "conduction_spin_splitting_meV": 0, "conduction_spin_splitting_coefficient_α_eV_Å": 0}, "ground_state": {"method": "r²SCAN", "program": "dft", "energy_above_hull_meV_per_atom": 41, "magnetic_order": "none"}, "notes_on_the_results": {"notes": ["Without the coupling, neither edge is a threefold level that lies clear of the other bands, so no split-off energy is given.", "The remaining notes are on the crystal's structure and ground state.", "The crystal's relaxation moved far from the starting structure.", "At its size, the gap in r²SCAN is typically 20 to 40% too narrow, by our tests, and can be under half the real one."]}, "run_times": {"this_property": ["r²SCAN+SOC single point with band energies (20 atoms, 24 k-points, with a search for the band edges over many further k-points): 22 s on 16 vCPUs (Intel Xeon)."]}}